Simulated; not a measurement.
{"formula": "AgMn2GeTe4", "space_group": "I-42m", "property": "a calculation that gave no result", "of": {"calculation": "magnetocrystalline anisotropy", "settings": {"functional": "r2SCAN", "self-consistent": false}}, "method": {"name": "magnetocrystalline anisotropy, for the crystal as relaxed in r²SCAN+rVV10", "program": "dft"}, "notes": ["The remaining notes are on the crystal's structure and ground state.", "r²SCAN+rVV10 can give a metal moments that are too large, or that the real one lacks, and can choose the wrong order."], "caution": "The crystal's structure or ground state is in some doubt; see the notes after the results.", "structure": {"cell": {"a": 6.35, "c": 12.397}, "sites": [["Ag", "2a", 0, 0, 0], ["Mn", "4d", 0, 0.5, 0.25], ["Ge", "2b", 0, 0, 0.5], ["Te", "8i", 0.2462, 0.2462, 0.3715]], "relaxed_in": "r²SCAN+rVV10", "starting_structure": "a calculated one from the Alexandria database"}, "ground_state": {"method": "r²SCAN+rVV10", "program": "dft", "energy_above_hull_meV_per_atom": 72, "magnetic_order": "ferromagnetic"}, "notes_on_the_results": {"notes": ["The anisotropy is not settled, since the spins' response to spin–orbit coupling comes out unstable. An unstable response may be the method's fault, or the calculated collinear order may be no minimum.", "The remaining notes are on the crystal's structure and ground state.", "The ground state's bands, in r²SCAN+rVV10, touch or overlap only slightly, and that functional can close a real gap."]}, "run_times": {"this_calculation": ["r²SCAN single point with force-theorem magnetic anisotropy, stopped by an error, 3 runs (8 atoms, 147 k-points, spin-polarised): 48 to 60 s each on 16 vCPUs (AMD EPYC), summing to 2.6 min."]}}